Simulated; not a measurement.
{"formula": "Ag2(NO3)Br", "space_group": "Pnma", "property": "point defect", "of": {"defect": "F on O's site", "site": ["O", "4c", 0.2882, 0.25, 0.7102]}, "method": {"name": "r²SCAN supercell at one k-point, searched from several starting structures in PBEsol, corrected for its size, and set against HSE06's band edges", "program": "VASP 6.6.1, with our DFT code for the band edges and the permittivity, and pydefect 0.10.1 for the correction", "known_error": "Twenty donors' levels were 0.15 eV from measured ones on average, but the seven deeper than 0.1 eV were 0.4 off and the worst 1.4, and localised holes were up to 0.8 eV too deep; formation energies were 0.5 eV off for Schottky and Frenkel pairs, nearly all in halides, and a like calculation of neutral oxygen vacancies was 0.8 eV off."}, "notes": ["Charges from +3 to −1 were calculated, in a supercell of 112 atoms whose images lie 12.2 Å apart. There, at one mean-value k-point, away from Γ, VASP relaxed 20 defect structures with PBEsol, and then, with r²SCAN, the best at each charge that the defect held. A relaxation stops, often at its first step in the second functional, once it is predicted to gain under 4 meV more in the first or 8 meV in the second, and that gain is counted. One that runs out of steps may have up to 50 meV left. The size correction (after Kumagai and Oba) uses a static permittivity taken as 9.4 to 9.7 by axis. In our DFT code's perturbation theory with r²SCAN a polar vibration is imaginary, at 61i cm⁻¹, so the crystal has no static permittivity of its own, and that vibration is taken as real and very soft. Of two sites it is on the one that is lowest at a charge of +1, by 0.02 eV in PBEsol. Its other charges were started only there, and on another site its levels may differ.", "The remaining notes are on the crystal's structure and ground state.", "r²SCAN puts Cu's and Ag's filled d levels too high, so such a compound's gap is typically 0.8 to 1.5 eV too narrow, and can close."], "caution": "Some of these results are doubtful; see the notes after them.", "structure": {"cell": {"a": 6.734, "b": 5.08, "c": 13.001}, "sites": [["Ag", "4c", 0.1399, 0.25, 0.2486], ["Ag", "4c", 0.2599, 0.25, 0.9733], ["N", "4c", 0.1456, 0.25, 0.6489], ["Br", "4c", 0.3885, 0.25, 0.4105], ["O", "4c", 0.2882, 0.25, 0.7102], ["O", "8d", 0.0719, 0.0363, 0.6178]], "relaxed_in": "r²SCAN", "starting_structure": "a measured one from the Crystallography Open Database"}, "values": {"host_band_gap_eV": 3.12, "stable_charges": [1, 0, -1], "transition_levels": [{"charges": "+1/0", "above_valence_band_eV": null, "below_conduction_band_eV": null}, {"charges": "0/-1", "above_valence_band_eV": 1.05, "below_conduction_band_eV": 2.07, "kind": "hole localised at the defect"}], "formation_energy_with_fermi_level_at_valence_band_top_eV": {"+1": 1.31, "0": 1.55, "-1": 2.59}, "formation_energy_with_fermi_level_in_mid_gap_eV": 1.03, "growth_for_these_energies": {"chemical_potentials_from_elements_at_0_K_eV": {"F": -2.1, "O": -0.08}, "in_equilibrium_with": ["N₂ gas at 1000 K and 1 bar", "solid AgNO₃ from the Materials Project", "solid Ag₅F₄ from our own calculations", "solid AgO from the Materials Project"]}, "unpaired_electrons": {"+1": 0, "0": 1, "-1": 0}}, "ground_state": {"method": "r²SCAN", "program": "our DFT code", "energy_above_hull_meV_per_atom": 0, "magnetic_order": "none"}, "notes_on_the_results": {"notes": ["By its imaginary polar vibration the perfect crystal would distort at 0 K, and these numbers are for the undistorted form.", "Aligned by the mean electrostatic potential, HSE06's valence-band top lies 0.68 eV below r²SCAN's, and its conduction-band bottom 0.43 eV above r²SCAN's, whose gap is 2.01 eV with the supercell's settings. Unless it is said below, a deep level stays put while those edges move, so its depth changes by that edge's shift.", "The level (+1/0) isn't settled, since if the localised hole comes out too deep, it comes out too near the valence band. The crossing (+1/−1) doesn't depend on that, and lies 0.64 eV above the valence-band top. At the level (0/−1) the hole is localised on and around one Ag (one with 3 Br and 1 N neighbours). Its energy is taken from the orbital that it empties, in the distorted cell with that orbital filled, since r²SCAN would spread it out, and moves with the valence-band top from r²SCAN to HSE06. In our tests holes that spread this far over their neighbours came out 0.2 to 0.3 eV too deep in a cell of the usual size.", "At a charge of +1, it has 1 N at 1.52 Å, where O had 1 N at 1.25 Å. At a charge of −1, it has 3 Ag at 2.28 to 2.31 Å, where O had 1 N at 1.25 Å (of which 1 N is now 3.16 Å away), and lies 1.2 Å off the site, and one N atom has moved 1.2 Å away from the defect's site. At a charge of 0 the defect has the localised hole. 28% of its orbital is on one Ag, with 35% in all on two O and 16% on one N nearby. The Ag's bond to N, of 2.22 Å, hardly changes, and its 3 bonds to Br, of 2.63 to 2.95 Å, change by between −0.19 and +0.05 Å. Farther out, three Ag at 3.95 to 4.36 Å move most, by 0.24 to 0.29 Å.", "By these energies the crystal can't form from Br₂, N₂ and O₂ at 1000 K and 1 bar (−1.08 eV for Br, −1.03 eV for N and −1.10 eV for O), so the growth that needs the least of those gases is taken, whether or not it is the best.", "The following capture's numbers are only for information, and aren't settled, since the carrier is loosely trapped, and in GaN such a one's emission came out 0.8 eV too low. At a charge of 0 the defect can capture an electron from the conduction-band bottom, which frees 2.07 eV. The atoms then move, by 7.3 amu^½ Å in mass-weighted distance, and give 0.71 eV to phonons, so the emission peaks at 1.37 eV. Of that relaxation, 0.20 eV is the correction for the cell's size, mostly for the ions' polarisation beyond it. The motion and its forces are only those within the cell. By the forces that set off that motion, the phonons' mean energy is 82 meV, and so the Huang–Rhys factor is 8.7. That makes the band 0.57 eV wide at half its height in the cold, and 0.59 eV at 300 K. The two states' parabolas cross 0.66 eV up, which is the classical barrier to capture without light. Any error in HSE06's gap passes into these energies.", "By this method a hole also traps itself in the perfect crystal, by 0.49 eV, so no more than the rest of its depth binds it to the defect.", "These numbers aren't settled, and are only for information. Counted from the valence-band top, the runs put the level (+1/0) at 0.24 eV.", "With the Fermi level less than 0.53 eV below the conduction-band bottom its energy is below zero, so it would form until it had pushed the Fermi level back. The supercell's shape and volume were held, and the strain around this F reaches its images, so the formation energies may be too high or too low.", "Only the nearest neighbours are listed, so longer bonds may be left out. HSE06 often makes so wide a gap too narrow, by a few tenths of an eV or, in the widest, by over 2 eV, so levels may lie further from one edge or both than is given, and one just inside the true gap may be missed. The edges' error also passes into the formation energies of charged states, and of those with a shallow or localised carrier."]}, "run_times": {"this_property": ["Our DFT code, r²SCAN single point (28 atoms, 24 k-points): 21 s on 4 vCPUs (AMD EPYC).", "Our DFT code, r²SCAN single point (28 atoms, 80 k-points): 11 s on 16 vCPUs (AMD EPYC).", "Our DFT code, HSE06 single point with band energies (28 atoms, 30 k-points, bands at 3 k-points): 4.2 min on 16 vCPUs (AMD EPYC).", "Our DFT code, r²SCAN single point with band energies (28 atoms, 64 k-points, bands at 4 k-points): 11 s on 16 vCPUs (AMD EPYC).", "Our DFT code, r²SCAN DFPT Γ-point phonons, permittivity and Born charges with their ground state (28 atoms, 32 k-points, further k-points of its own for the field's response): 2.0 min on 16 vCPUs (AMD EPYC).", "pydefect, finite-size charge corrections, 33 runs: 2 to 9 s each on 4 vCPUs, summing to 2.5 min.", "Its runs, timed or not, include those on the perfect crystal, and any on an element, but not those behind its hull of competing phases."]}}